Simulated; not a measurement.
{"formula": "Pb5S2I6", "space_group": "C2/m", "property": "the gap, split-off energies, and Rashba and valley splittings of an insulator", "method": {"name": "a study of the band edges with spin–orbit coupling, starting from the crystal as relaxed in r²SCAN+rVV10", "program": "dft", "settings": {"functional": "r2SCAN"}, "run_in": "r²SCAN with spin–orbit coupling", "as_run": ["The DFT code calculated the crystal again in r²SCAN with spin–orbit coupling, self-consistently and with no atom moved."], "in_general": "The DFT code finds the band edges self-consistently with spin–orbit coupling, on the ground state's structure. A Rashba or other linear coefficient is half the slope at which the spins' branches part, from where time reversal joins them. In r²SCAN, split-off energies lie typically 5% under the measurements in Carrier and Wei (arXiv:cond-mat/0403409). One giant Rashba splitting matches Sakano's photoemission (arXiv:1205.3005). The gaps are too narrow. The DFT code gives the levels and spins. Our own scripts take their differences and slopes, and take the crystal field out of a split-off energy by Hopfield's model."}, "notes": ["The DFT code calculated the crystal again in r²SCAN with spin–orbit coupling, self-consistently and with no atom moved.", "The crystal has an inversion, which with time reversal keeps every level twofold, so no band's spins are split."], "values": {"band_gap_with_spin–orbit_coupling_in_r²SCAN_in_eV": 1.6, "split-off_energy_of_the_valence_edge_in_r²SCAN_in_eV": null, "spin_splitting_at_the_valence_edge_in_r²SCAN_in_meV": 0, "linear_coefficient_of_the_valence_edge's_spin_splitting_in_r²SCAN_in_eV_Å": 0, "share_of_Rashba's_pattern_in_the_valence_edge's_spins_in_r²SCAN_in_%": 0, "share_of_the_valence_edge's_spins_on_one_axis_in_r²SCAN_in_%": null, "overall_share_of_the_valence_edge's_spins_on_one_axis_in_r²SCAN_in_%": null, "split-off_energy_of_the_conduction_edge_in_r²SCAN_in_eV": null, "spin_splitting_at_the_conduction_edge_in_r²SCAN_in_meV": 0, "linear_coefficient_of_the_conduction_edge's_spin_splitting_in_r²SCAN_in_eV_Å": 0, "share_of_Rashba's_pattern_in_the_conduction_edge's_spins_in_r²SCAN_in_%": 0, "share_of_the_conduction_edge's_spins_on_one_axis_in_r²SCAN_in_%": null, "overall_share_of_the_conduction_edge's_spins_on_one_axis_in_r²SCAN_in_%": null, "valley_splitting_of_the_valence_edge_in_r²SCAN_in_meV": 0}, "structure": {"cell": {"a": 14.4, "b": 4.451, "c": 14.642, "beta": 98.04}, "sites": [["Pb", "2a", 0, 0, 0], ["Pb", "4i", 0.127, 0, 0.4637], ["Pb", "4i", 0.216, 0, 0.7606], ["S", "4i", 0.281, 0, 0.5951], ["I", "4i", 0.1193, 0, 0.2036], ["I", "4i", 0.3633, 0, 0.0645], ["I", "4i", 0.4268, 0, 0.3557]], "relaxed_in": "r²SCAN+rVV10", "starting_structure": "a measured one from the Crystallography Open Database"}, "notes_on_the_results": {"notes": ["Band gap with the coupling: 1.60 eV, indirect, from the zone-boundary point k = (1, 0, 0) to the zone-boundary point k = (1, 0, −0.5), against 2.12 eV without it. At the valence edge's k-point the direct gap is only 52 meV wider. Here k is in the reciprocal axes of the conventional cell.", "Without the coupling, neither edge is a threefold level that lies clear of the other bands, so no split-off energy is given."]}, "run_times": {"this_calculation": ["r²SCAN single point, 2 runs (13 atoms): 9 s (24 k-points) and 20 s (80 k-points) on 4 vCPUs (AMD EPYC).", "r²SCAN single point with band energies (13 atoms, 24 k-points, bands at 63 k-points): 8 s on 16 vCPUs (AMD EPYC).", "r²SCAN single point with band energies (13 atoms, 24 k-points, bands at 10 k-points): 10 s on 4 vCPUs (AMD EPYC).", "r²SCAN+SOC single point with band energies (13 atoms, 24 k-points, with a search for the band edges over many further k-points): 37 s on 16 vCPUs (Intel Xeon).", "Together these used 15 vCPU-minutes."]}}